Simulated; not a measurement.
{"formula": "Cu2BeSiTe4", "space_group": "I-42m", "property": "point defect", "of": {"defect": "Te vacancy"}, "method": {"name": "HSE06 supercell at one k-point, with the atoms held where r²SCAN+rVV10 left them after a search in PBEsol, and corrected for its size", "program": "VASP 6.6.1, with our DFT code for the band gap and the permittivities, and pydefect 0.10.1 for the correction", "known_error": "Seven anion vacancies' levels were 0.5 eV from measured ones on average."}, "notes": ["Charges from +2 to −4 were calculated, in a supercell of 48 atoms whose images lie 10.9 Å apart. There, at one mean-value k-point, away from Γ, VASP relaxed 21 defect structures with PBEsol, and then, with r²SCAN+rVV10, the best at each charge that the defect held. A relaxation stops, often at its first step in the second functional, once it is predicted to gain under 4 meV more in the first or 8 meV in the second, and that gain is counted. One that runs out of steps may have up to 50 meV left. The size correction (after Kumagai and Oba) uses a static permittivity of 11.9 to 12.0 by axis.", "The remaining notes are on the crystal's structure and ground state.", "The ground state's two gaps alone don't show whether spin–orbit coupling has inverted the bands.", "r²SCAN+rVV10 puts Cu's and Ag's filled d levels too high, so such a compound's gap is typically 0.6 to 1.1 eV too narrow, and can close.", "With spin–orbit coupling a gap in r²SCAN+rVV10 is usually too narrow, unless the bands are inverted, so it needn't be nearer the real one than the gap without."], "caution": "Some of these results are doubtful; see the notes after them.", "values": {"host_band_gap_eV": 0.82}, "structure": {"cell": {"a": 5.786, "c": 11.838}, "sites": [["Cu", "4d", 0, 0.5, 0.25], ["Be", "2a", 0, 0, 0], ["Si", "2b", 0, 0, 0.5], ["Te", "8i", 0.244, 0.244, 0.1245]], "relaxed_in": "r²SCAN+rVV10", "starting_structure": "a calculated one, made by putting other elements into a structure from the Materials Project or the Crystallography Open Database and relaxing it with the learned potential PET-OMat"}, "ground_state": {"method": "r²SCAN+rVV10", "program": "our DFT code", "energy_above_hull_meV_per_atom": 33, "magnetic_order": "none"}, "notes_on_the_results": {"notes": ["VASP then ran HSE06 on three of the defect's structures and on the perfect cell, with the atoms held. Those are the states that were stable in r²SCAN or might become so, and the hybrid hasn't tested any other charge. The valence-band top is the perfect cell's highest level, moved by r²SCAN's step from its k-point to the true top, and the gap of 0.8 eV is HSE06's by our DFT code. These values leave out spin–orbit coupling, which narrows the ground state's gap by 0.16 eV.", "The study in r²SCAN has these doubts. At a charge of −1 the search missed a lower structure, that of the next charge, so its energy and levels aren't settled. That charge may be the lowest in mid-gap, so the energy there isn't settled. The hybrid ran only on its structures, so a level beside a charge of −1 isn't settled here either.", "As the Fermi level rises through the gap, the defect's charge seems to go from 0 to −2. (0/−2) isn't settled, and came out 0.60 eV above the valence-band top and 0.21 eV below the conduction-band bottom. It takes more than one electron at once (negative U), and there the charge −1 lies 0.14 eV higher. No positive state was found to be stable in the gap.", "Counting from the valence-band top, the study from r²SCAN+rVV10's energies, in the same gap, has (0/−2) at 0.61 eV. Not all of that study's levels are settled.", "At a charge of 0, one Cu atom nearby moves 3.3 Å, into the empty site, and then has 1 Si at 2.37 Å, 1 Be at 2.38 Å, 2 Cu at 2.43 to 2.77 Å and 2 Te at 2.62 to 2.75 Å, while one other Cu atom moves 3.2 Å. At a charge of −2, one Cu atom nearby moves 2.1 Å towards the site, and then has 1 Cu at 2.31 Å, 1 Be at 2.32 Å, 1 Si at 2.48 Å and 1 Te at 2.65 Å, while one other Cu atom moves 2.1 Å towards the site.", "That near the conduction-band bottom, and at so high a charge, (0/−2) may not lie in the gap at all, given the error of the correction for the cell's size.", "At a charge of 0 it has in effect become Cu on Te's site beside a vacancy of Cu. No barrier to that change was calculated, so a plain vacancy may persist, with other levels. Only the nearest neighbours are listed, so longer bonds may be left out."]}, "run_times": {"this_property": ["Our DFT code, r²SCAN single point, 2 runs (8 atoms): 6 s (75 k-points) and 17 s (200 k-points) on 4 vCPUs.", "Our DFT code, r²SCAN single point with band energies, 3 runs (8 atoms): from 8 s (5×5×5 k-mesh, bands at 4 k-points) to 18 s (147 k-points, bands at 71 k-points) on 4 vCPUs, summing to 35 s.", "Our DFT code, HSE06 single point with band energies (8 atoms, 75 k-points, bands at 3 k-points): 89 s on 16 vCPUs (AMD EPYC).", "Our DFT code, HSE06 single point (8 atoms, 75 k-points): 22 s on 16 vCPUs (AMD EPYC).", "Our DFT code, r²SCAN DFPT Γ-point phonons, permittivity and Born charges with their ground state (8 atoms, 200 k-points, further k-points of its own for the field's response): 2.7 min on 4 vCPUs (AMD EPYC 9R45).", "pydefect, finite-size charge corrections, 23 runs: 1 to 3 s each on 4 vCPUs (AMD EPYC), summing to 53 s.", "Its runs, timed or not, include those on the perfect crystal, and the semilocal search for the defect's structures."]}}